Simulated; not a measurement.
{"formula": "Sc4TaRh5", "space_group": "P4/mmm", "property": "pair of antisites", "of": {"defect": "Sc and Ta on each other's sites", "charge": 0}, "method": {"name": "r²SCAN supercell, relaxed in a fixed cell", "program": "dft", "known_error": "It wasn't checked against measurement; in our tests larger cells changed it by up to 0.52 eV, and may change it by more where the two atoms aren't neighbours or leave their sites."}, "notes": ["Two nearby atoms of unlike elements, from among Rh, Sc and Ta, were exchanged in a supercell of 90 atoms that repeats every 9.5 Å, and all atoms were relaxed in the fixed cell.", "An element's sites are numbered in the order in which the structure lists them.", "The values leave out spin–orbit coupling."], "values": {"energy_to_exchange_two_nearby_atoms_eV": -0.22}, "structure": {"cell": {"a": 3.169, "c": 16.405}, "sites": [["Sc", "2g", 0, 0, 0.2014], ["Sc", "2g", 0, 0, 0.4004], ["Ta", "1a", 0, 0, 0], ["Rh", "1d", 0.5, 0.5, 0.5], ["Rh", "2h", 0.5, 0.5, 0.0942], ["Rh", "2h", 0.5, 0.5, 0.2991]], "relaxed_in": "r²SCAN", "starting_structure": "a calculated one from the Alexandria database"}, "ground_state": {"method": "r²SCAN", "program": "dft", "energy_above_hull_meV_per_atom": 49, "magnetic_order": "none"}, "notes_on_the_results": {"notes": ["The cheapest pair is Sc2–Ta (6.57 Å), whose exchange takes −0.22 eV. Since that is below zero, the crystal is lower with some atoms exchanged than in this order.", "The mean distance to the atoms that were nearest to each site goes from 2.78 to 2.70 Å with Ta on Sc2's site (8 Rh) and from 2.72 to 2.75 Å with Sc on Ta's site (8 Rh).", "It has a moment of 1.29 μB.", "The swap is set against the supercell relaxed without it, which lies 0.10 eV under the undistorted crystal. A learned potential (PET-OMat) gave DFT its first guesses. It finds the crystal itself ready to distort, as DFT does, so it didn't look for other minima, and one may be lower. Also relaxed: Sc2–Ta (7.29 Å), 0.01 eV higher; Sc1–Ta (3.30 Å), 0.22 eV higher; Rh2–Ta (2.72 Å), 1.16 eV higher. Part of that comparison is only on the relaxation's coarser k-points. Further pairs were relaxed only with that potential, which puts Rh2–Sc1 (2.85 Å), Rh3–Sc1 (2.76 Å), Rh3–Ta (5.39 Å) and 4 more higher, though it can misrank them."]}, "run_times": {"this_property": ["The learned potential PET-OMat, relaxations of a supercell with an antisite pair (90 atoms, 11 defect positions): 49 s on 16 vCPUs (AMD EPYC).", "r²SCAN relaxation in a fixed cell, 7 runs (90 atoms, 18 k-points): from 2.2 min (7 steps) to 6.7 min (8 steps) on 16 vCPUs (Intel Xeon), summing to 30 min.", "r²SCAN single point, 9 runs (90 atoms): from 2.7 min (18 k-points, spin-polarised) to 16 min (100 k-points, spin-polarised) on 16 vCPUs, summing to 63 min.", "r²SCAN single point, 2 runs (10 atoms): 16 s (162 k-points) and 43 s (900 k-points) on 4 vCPUs (Intel Xeon).", "Together these used 25 vCPU-hours.", "Its runs, timed or not, include those on the perfect crystal."]}}